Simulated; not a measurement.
{"formula": "Eu2(CN2)Cl2", "space_group": "C2/m", "property": "magnetic ordering temperature, exchange couplings and magnons", "method": {"name": "r²SCAN+U (U = 5.4 eV on Eu) linear response, with a classical Monte Carlo", "program": "The DFT code and UppASD 6.0.2", "known_error": "It gave 0.5 to 2.9 times the measured one, and came within a quarter for none."}, "notes": ["The spins are turned slightly, with all the electrons free to relax, and the energy is mapped on E = −Σ J e·e over pairs of unit vectors, so a positive J favours parallel spins.", "The Curie–Weiss temperature is much rougher than an ordering temperature, and can have the wrong sign where couplings compete.", "A coupling's neighbours are the number of such pairs that an atom of its first site has, on average.", "With the same couplings, quantum spins S would have mean-field and Curie–Weiss temperatures (S + 1)/S times as large as these classical ones.", "The model leaves out the spins' dipolar energy, which matters where they order at a few kelvin.", "With a U the couplings and magnons may still be too strong. Classical spins order too low, which can hide that in the temperature.", "The remaining notes are on the crystal's structure and ground state.", "r²SCAN can make the volume of a compound of divalent Eu 5% too small.", "r²SCAN puts europium's filled 4f states too high, so the real gap may be much wider than r²SCAN's.", "r²SCAN can choose the wrong magnetic order, or give one to a crystal that really has none."], "structure": {"cell": {"a": 9.626, "b": 4.192, "c": 7.188, "beta": 98.31}, "sites": [["Eu", "4i", 0.3185, 0, 0.23], ["C", "2a", 0, 0, 0], ["N", "4i", 0.1158, 0, 0.9466], ["Cl", "4i", 0.3714, 0, 0.6501]], "relaxed_in": "r²SCAN", "starting_structure": "a measured one from the Crystallography Open Database"}, "values": {"curie_temperature_K": 7.5, "mean_field_temperature_K": 10, "curie_weiss_temperature_K": 10, "model_keeps_the_order": true, "magnon_bandwidth_meV": 1.1, "spin_wave_stiffness_meV_Å2": 2.3, "exchange_stiffness_pJ_per_m": 0.09, "mean_spins_with_what_they_induce_μB": {"Eu": 7.0}, "chief_couplings": [{"pair": "Eu–Eu", "distance_Å": 3.98, "neighbours": 2, "J_meV": 0.42}, {"pair": "Eu–Eu", "distance_Å": 4.19, "neighbours": 2, "J_meV": 0.36}, {"pair": "Eu–Eu", "distance_Å": 4.76, "neighbours": 2, "J_meV": 0.04}, {"pair": "Eu–Eu", "distance_Å": 4.83, "neighbours": 1, "J_meV": 0.08}, {"pair": "Eu–Eu", "distance_Å": 5.15, "neighbours": 1, "J_meV": -0.07}, {"pair": "Eu–Eu", "distance_Å": 5.25, "neighbours": 4, "J_meV": 0.2}]}, "ground_state": {"method": "r²SCAN", "program": "dft", "energy_above_hull_meV_per_atom": 0, "magnetic_order": "ferromagnetic"}, "notes_on_the_results": {"notes": ["Europium's couplings are weak, so they can be sensitive to the PAW data, to the U, and to the orbitals on which that acts, which here are orthogonalised pseudo-atomic ones.", "In this calculation it is an insulator.", "All of one atom's couplings add up to: Eu +2.61 meV. The model fades them out between 7 and 14 Å, and each sum is of the faded ones, though the chief couplings are given whole.", "In the model this order is stable against every small turn, so no spiral, canting or other order lies lower.", "The magnons are from linear spin-wave theory without anisotropy. Their stiffness is the geometric mean of three principal values that run from 1.3 to 3.1 meV Å².", "The response is on a k-mesh of 162 points, with a smearing of 0.05 eV."]}, "run_times": {"this_property": ["r²SCAN+U single point (7 atoms, 108 k-points, spin-polarised, light settings): 14 s on 4 vCPUs (AMD EPYC).", "r²SCAN+U single point with exchange couplings (7 atoms, 162 k-points, spin-polarised): 7.9 min on 4 vCPUs (Intel Xeon).", "UppASD, classical Heisenberg Monte Carlo temperature scan with the model's ground state and spin waves (2 spins and 158 couplings per cell, supercells of some thousands of spins): 86 s on 2 vCPUs (Intel Xeon).", "Together these used 36 vCPU-minutes."]}}